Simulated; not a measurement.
{"formula": "Lu5Tl3", "space_group": "P6_3/mcm", "property": "orbital make-up of the electronic states", "method": {"name": "r²SCAN, with Löwdin's projections of the states", "program": "our DFT code", "known_error": "In our tests on 61 crystals, our DFT code and VASP agreed within 0.05 eV on a centre and 1 point on a share nine times in ten, but another choice of orbitals often changes a share by 10 to 60% of itself, and typically moves a centre by 0.1 eV, or by 0.3 for an early metal's d and 0.7 for a metal's p."}, "notes": ["Our DFT code projects the states on free atoms' orbitals, made orthogonal by Löwdin's method, and our own script averages over energy, so counts and shares are approximate.", "A shell's centre is the mean energy of the middle 80% of its filled states, over all its element's atoms, and its marks are the means around their 10% and 90% points. Its count includes its share of the bonds, so a formally empty shell has one too.", "Energies are from the Fermi level, and states are counted down to −12 eV, or −17 for Lu 5d, Tl 6s and Tl 6p. A shell may have gaps between its marks, so its centre is a mean and needn't be a level. Weight in a distant band can pull a mark far out, and the centre too.", "Densities of states are of both spins, and are converged to about 5%, except beside narrow peaks and in dips. Those at the Fermi level are averaged over about 0.1 eV, so beside a steep edge they take in its tail.", "The rest of the states lies in shells that aren't named, such as most elements' outer s, or in no orbital, as between the atoms. Most metals' empty p shells aren't projected on, so their neighbours' counts and shares take in part of that weight.", "The d shell of Lu is wide enough to take in part of the neighbours' states, so its weight in the filled states and at the Fermi level can be too high.", "r²SCAN puts Lu's filled 4f levels too high, so their centre is too shallow.", "These states are calculated without spin–orbit coupling, which would split Lu 4f and Tl 6p."], "caution": "The crystal's structure or ground state is in some doubt; see the notes after the results.", "values": {"filled_shells": {"Lu 5d": {"electrons_per_atom": 1.9, "centre_eV": -1.67, "lower_mark_eV": -6.7, "upper_mark_eV": -0.1}, "Lu 4f": {"electrons_per_atom": 14.0, "centre_eV": -5.22, "lower_mark_eV": -5.3, "upper_mark_eV": -5.1}, "Tl 6s": {"electrons_per_atom": 1.2, "centre_eV": -6.94, "lower_mark_eV": -8.1, "upper_mark_eV": -4.1}, "Tl 6p": {"electrons_per_atom": 2.6, "centre_eV": -1.65, "lower_mark_eV": -4.4, "upper_mark_eV": -0.3}}, "states_at_the_fermi_level_per_eV_per_atom": 0.98, "mean_states_per_eV_per_atom_in_ranges_from_the_fermi_level": {"−1.5 to 0 eV": 0.9, "−0.3 to 0 eV": 1.25, "0 to 0.3 eV": 0.6, "0 to 1.5 eV": 0.61}, "shares_at_the_fermi_level_percent": {"Lu 5d": 69, "Tl 6p": 26, "Tl 6s": 1, "the rest": 4}, "states_at_the_fermi_level_per_eV_per_atom_of_its_element": {"Lu 5d": 1.09, "Lu 4f": 0.003, "Tl 6s": 0.017, "Tl 6p": 0.68}}, "structure": {"cell": {"a": 8.776, "c": 6.439}, "sites": [["Lu", "4d", "1/3", "2/3", 0], ["Lu", "6g", 0.2359, 0, 0.25], ["Tl", "6g", 0.599, 0, 0.25]], "relaxed_in": "r²SCAN", "starting_structure": "a calculated one from the Materials Project"}, "ground_state": {"method": "r²SCAN", "program": "our DFT code", "energy_above_hull_meV_per_atom": 0, "magnetic_order": "none"}, "notes_on_the_results": {"notes": ["Within 1.5 eV of the Fermi level the density of states, per eV and atom and averaged over about 0.1 eV, is highest (1.29) at −0.15 eV. It stays above half of that from −0.97 to +0.13 eV. Within 1.5 eV of the Fermi level it is lowest (0.28) at +0.50 eV.", "The remaining notes are on the crystal's structure and ground state.", "Learned potentials relaxed some other structures of this formula and put them higher, and DFT didn't calculate them, so one may still be lower."]}, "run_times": {"this_property": ["Our DFT code, r²SCAN single point with density of states (16 atoms, 150 k-points, 810-point k-mesh for the density of states): 59 s on 16 vCPUs (AMD EPYC)."]}}